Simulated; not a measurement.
{"formula": "Ba3Si6O9N4", "space_group": "P3", "property": "band gap under pressure", "method": {"name": "r²SCAN, from cells of slightly less and more volume with the shape and atoms relaxed, at 0 K", "program": "dft", "known_error": "In our tests of r²SCAN on nine mostly stiff crystals without moments, the gap's dE/d ln V was on average 1.0 eV from the measured one and its dE/dP 7 meV per GPa, though a soft crystal's error per GPa can be many times that."}, "notes": ["The remaining notes are on the crystal's structure and ground state.", "The gap in r²SCAN is typically 20 to 30% too narrow, by our tests."], "values": {"gap_slope_with_pressure_meV_per_GPa": 67.2, "gap_slope_with_log_volume_eV": -6.06, "least_direct_gap_slope_with_log_volume_eV": -6.09, "hydrostatic_bulk_modulus_GPa": 90.2}, "structure": {"cell": {"a": 7.256, "c": 6.794}, "sites": [["Ba", "1a", 0, 0, 0], ["Ba", "1b", "1/3", "2/3", 0.1279], ["Ba", "1c", "2/3", "1/3", 0.1893], ["Si", "3d", 0.0403, 0.7868, 0.4844], ["Si", "3d", 0.451, 0.0739, 0.6963], ["O", "3d", 0.0097, 0.7205, 0.257], ["O", "3d", 0.1187, 0.4106, 0.5449], ["O", "3d", 0.3925, 0.016, 0.9229], ["N", "1a", 0, 0, 0.5334], ["N", "3d", 0.4251, 0.2942, 0.6321]], "relaxed_in": "r²SCAN", "starting_structure": "a calculated one from the Materials Project"}, "ground_state": {"method": "r²SCAN", "program": "dft", "energy_above_hull_meV_per_atom": 0, "band_gap_eV": 5.12, "magnetic_order": "none"}, "notes_on_the_results": {"notes": ["With 2% less and more volume (steps of 0.02 in ln V), and the shape and atoms relaxed, the pressure changes by +1.88 and −1.73 GPa, which is a bulk modulus of 90.2 GPa. Each 1% of volume changes a by 0.23% and c by 0.54%.", "The r²SCAN gap changes by +119 meV when squeezed and by −124 meV when stretched, so dE/d ln V is −6.06 eV and dE/dP is 67.2 meV per GPa.", "The least direct gap changes by +119 meV when squeezed and by −124 meV when stretched, so its dE/d ln V is −6.09 eV and its dE/dP is 67.5 meV per GPa."]}, "run_times": {"this_property": ["r²SCAN relaxation in a fixed cell, 5 runs (22 atoms, 150 k-points): from 10 s (1 step) to 1.7 min (8 steps) on 16 vCPUs, summing to 4.2 min.", "r²SCAN single point with band energies, 3 runs (22 atoms, 4×4×4 k-mesh, bands at 28 k-points): 9 to 14 s each on 16 vCPUs, summing to 33 s.", "Together these used 76 vCPU-minutes."]}}